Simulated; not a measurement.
{"formula": "Ba3Sr4(BO3)3F5", "space_group": "P6_3mc", "property": "Bader charges", "method": {"name": "r²SCAN, with Bader's analysis of the density", "program": "our DFT code", "known_error": "In our tests on over 100 crystals, our DFT code's and VASP's mean charges of an element differed by 0.01 e in the median, and by about 0.3 e at most, in perchlorates, where our DFT code's match a calculation with all the electrons."}, "notes": ["A Bader charge is not an oxidation state: in a salt it's usually smaller, and in an alloy it also counts how the atoms share the space.", "Our own script averages the atoms' charges, and gives any maximum of the density on a bond between two like atoms of a non-metal or metalloid to those atoms.", "The remaining notes are on the crystal's structure and ground state.", "The gap in r²SCAN is typically 20 to 30% too narrow, by our tests."], "caution": "The crystal's structure or ground state is in some doubt; see the notes after the results.", "values": {"mean_charges_e": {"Ba": 1.65, "Sr": 1.67, "B": 2.37, "O": -1.61, "F": -0.86}, "mean_basin_volumes_Å3": {"Ba": 24.5, "Sr": 15.5, "B": 1.6, "O": 15.1, "F": 15.1}}, "structure": {"cell": {"a": 10.732, "c": 7.048}, "sites": [["Ba", "6c", 0.1409, 0.8591, 0], ["Sr", "2b", "1/3", "2/3", 0.2306], ["Sr", "6c", 0.4642, 0.5358, 0.6581], ["B", "6c", 0.1889, 0.8111, 0.4383], ["O", "6c", 0.1657, 0.8343, 0.6241], ["O", "12d", 0.0906, 0.402, 0.3444], ["F", "2a", 0, 0, 0.3993], ["F", "2b", "1/3", "2/3", 0.579], ["F", "6c", 0.4223, 0.5777, -0.0169]], "relaxed_in": "r²SCAN", "starting_structure": "a measured one from the Crystallography Open Database"}, "ground_state": {"method": "r²SCAN", "program": "our DFT code", "energy_above_hull_meV_per_atom": 0, "magnetic_order": "none"}, "notes_on_the_results": {"notes": ["The remaining notes are on the crystal's structure and ground state.", "The crystal's relaxation moved far from the starting structure."]}, "run_times": {"this_property": ["Our DFT code, r²SCAN single point with Bader charges (48 atoms, 96 k-points): 38 s on 16 vCPUs (AMD EPYC)."]}}